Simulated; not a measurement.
{"formula": "Sr3Ge2As4", "space_group": "P2_1/c", "property": "band gap", "method": {"name": "HSE06, without phonons or spin–orbit coupling, but for the values that name the coupling", "program": "dft", "known_error": "In our tests on 150 semiconductors to which it gave 1 to 4 eV, HSE06 missed the measured gap by 0.3 eV on average, and was up to about 1 eV too narrow in ionic ones."}, "notes": ["Coordinates of k are in the reciprocal axes of the conventional cell."], "values": {"band_gap_eV": 1.36, "gap_type": "indirect", "valence_top_at": "Γ", "conduction_bottom_at": "zone-boundary point k = (0.5, 0.5, −0.5)", "least_direct_gap_eV": 1.41, "least_direct_gap_at": "Γ", "band_gap_with_spin_orbit_eV": 1.34}, "structure": {"cell": {"a": 7.623, "b": 18.507, "c": 7.465, "beta": 111.85}, "sites": [["Sr", "4e", 0.2187, 0.1847, 0.0119], ["Sr", "4e", 0.2555, 0.0627, 0.5114], ["Sr", "4e", 0.2604, 0.559, 0.5031], ["Ge", "4e", 0.212, 0.6287, 0.0281], ["Ge", "4e", 0.3135, 0.7401, 0.9149], ["As", "4e", 0.0084, 0.5608, 0.7538], ["As", "4e", 0.0411, 0.686, 0.2204], ["As", "4e", 0.4953, 0.5681, 0.2405], ["As", "4e", 0.4995, 0.6982, 0.7233]], "relaxed_in": "r²SCAN+rVV10", "starting_structure": "a measured one from the Crystallography Open Database"}, "ground_state": {"method": "r²SCAN+rVV10", "program": "dft", "energy_above_hull_meV_per_atom": 0, "band_gap_eV": 1.05, "magnetic_order": "none"}, "notes_on_the_results": {"notes": ["The gap with spin–orbit coupling is HSE06's, less the 0.02 eV that the coupling takes from the gap in r²SCAN on this structure."]}, "run_times": {"this_property": ["HSE06 single point with band energies (36 atoms, 9 k-points, bands at 8 k-points): 84 s on 32 vCPUs (AMD EPYC).", "r²SCAN single point (36 atoms, 10 k-points): 35 s on 4 vCPUs (AMD EPYC).", "r²SCAN single point (36 atoms, 48 k-points): 27 s on 16 vCPUs (AMD EPYC).", "r²SCAN single point with band energies, 3 runs (36 atoms, 10 k-points): from 25 s (bands at 20 k-points) to 43 s (bands at 42 k-points) on 16 vCPUs (AMD EPYC), summing to 1.8 min.", "r²SCAN+SOC single point with band energies (36 atoms, 10 k-points, with a search for the band edges over many further k-points): 1.9 min on 16 vCPUs (AMD EPYC).", "Together these used 1.9 vCPU-hours.", "Of these, the runs added for a study of the band edges with spin–orbit coupling (methods run: r²SCAN, r²SCAN+SOC) used 69 vCPU-minutes.", "A calculation may also rest on runs that weren't added for it."]}}